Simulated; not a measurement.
{"subject": "A step of wet etching: the Si–Ge bond of SiH(OH)₂–GeH₃, attacked in water by HO₂⁻, as an oxidant, with 3 further water molecules", "context": "The cluster is a free molecule that stands for one site of SiGe, with no lattice to hold it. The etchant is met in the SC-1 clean. Clusters and etchants are crossed systematically, so this needn't be a workable etch, and one step's rate isn't a film's etch rate.", "cluster_smiles": "O[SiH:1](O)[GeH3:2]", "etchant_smiles": "[O-:3][OH:4]", "numbered_atoms": "1 is the centre, 2 leaves it, and 3 or an atom like it attacks, and parts from 4. Protons on N, O, S and halogens are free to move, so the names are of the starting forms.", "total_charge": -1, "method": {"search": "A learned potential (OrbMol-v2), with a correction for the solvent that we fitted to DFT, searched at random for the complexes, intermediates and saddles, with protons passing directly or by way of the other molecules. It kept only paths on which the named etchant breaks the named bond, though a water may bind the centre too, and which leave the cluster's other bonds whole. So an attack by another of the molecules, on another bond or on a capping group may be faster. Most of that search ran on a quicker network that we taught to copy the potential, which then refined the lowest. All structures are closed shells, so no path by way of radicals, or of the solid's own electrons and holes, was searched.", "structures_and_vibrations": "B3LYP-D4 in PySCF, in a C-PCM continuum of water with SMD's radii (but at least 2 Å for metals), then converged the lowest candidates, followed each saddle downhill to both its ends by relaxations in short steps, and gave the vibrations, by differences of its forces. Its basis is def2-SVP on H to F, and def2-TZVP on heavier atoms without the main groups' f functions, with diffuse functions on N, chalcogens and halogens. Every structure, vibration and energy here is from DFT or beyond. ", "energies": "Final energies are single points by PySCF, in the def2-TZVPD basis with density fitting, in SMD's continuum of water at 25 °C, with SMD18's radii for Br and I and at least 2 Å for each metal. Elements past Kr have def2's scalar-relativistic core potentials, and there is no other relativity, no spin–orbit coupling and no counterpoise correction. The second continuum is C-PCM, with 1.2 times the van der Waals radii (1.32 Å for H, and at least 2.4 Å for metals) and no surface tensions. The values in a vacuum are on the same structures. There most ions with two or more negative charges don't bind their last electrons, which only the basis holds in. CCSD(T) is a composite estimate of its basis limit in a vacuum, with ωB97M-V's solvation energy added: Hartree–Fock in quadruple zeta, MP2's correlation extrapolated from triple and quadruple zeta (both by PySCF), and Psi4's DLPNO-CCSD(T) less its local MP2 in triple zeta, with its normal cut-offs, but for a tight one on pairs and looser ones on triples. The bases are jun-cc-pV(n+d)Z for H, B to F and Al to Cl, cc-pwCVnZ for the d block, and aug-cc-pwCVnZ less its highest diffuse shell for the heavier p block, with core potentials from Cu on. The d block's outer cores and the heavier p block's d shells are correlated, and other cores are frozen. On 14 small reactions of ours, the local approximation was 0.014 eV (0.6% of their mean size) from canonical CCSD(T) on average, and at most 0.04 eV (3%), and bound every complex a little too weakly.", "charges_and_bond_orders": "Charges, Wiberg's bond orders (both in intrinsic atomic orbitals) and frontier levels are ωB97M-V's in SMD. Atoms are numbered by their lines in that point's own structure, and angles are in degrees.", "free_energies": "A free energy adds to each method's energy the zero-point and thermal terms of a rigid rotor and harmonic oscillator, with Grimme's free-rotor entropy for soft modes, at 1 mol/L. Each state is the lowest arrangement that was found for it, with no symmetry number or entropy of conformers, so values are for one bond. Changes of conformer and of hydrogen bonds, the moves of protons away from an intermediate's centre or within the reactants' and products' complexes, and a metal's uptake of water are all taken to be fast.", "barriers_and_rates": "The barrier is the largest rise in free energy along the path, from the separate reactants, their complex, or any intermediate that is reached before that rise's top. B3LYP-D4, with estimated thermal terms, judges which minima off the path are so reached. But where such a minimum seemed deep enough to raise the barrier, and its way in lay within about 30 kJ/mol of that top, ωB97M-V at 25 °C settles it for all methods. Every method's barrier is along the path that is lowest by ωB97M-V, which needn't be its own lowest. Rates are Eyring's, with no tunnelling or recrossing. The continuum is that of pure water at 25 °C at every temperature, which is a rough stand-in for a hot or concentrated bath, and its own entropy is counted in the energy. Bringing molecules together costs a gas's entropy here, so a barrier from the separate reactants probably grows too fast with temperature, by roughly 15 kJ/mol in 100 K, and these rates give no reliable activation energy."}, "known_errors": "These calculations missed their check against measurements, in every method. On 31 measured rates of molecules in water, ωB97M-V's barriers are 13 kJ/mol (17%) off on average, which is over a hundredfold in rate. It orders 49 of 53 clearly different pairs of molecules' rates rightly, but its differences are about as far off as the measured ones are large. Against 19 etch rates of Si, Ge and their compounds, each taken as one site's barrier, it's 27 kJ/mol (30%) off, and orders only 16 of 21 clear pairs rightly, so it doesn't predict selectivities. Its 22 activation energies are 30 kJ/mol (51%) too low on average. No molecule tested an oxidation, fluoride's attack on Si, or any bond of Si or Ge but Si–O, and nothing tested HfO₂, ZrO₂, a low-k film or any III–V compound but AlN. For bonds of Ge, ωB97M-V rightly makes SiGe slower than Si in TMAH, but with a barrier 40 kJ/mol (46%) too high. That of Ge in H₂O₂ is 57 (83%) too high, which wrongly makes it slower than Si there, though it really etches far faster. In our oxidations by peroxides, ωB97M-V is on average 14 kJ/mol (about 12% of the barrier) above CCSD(T) at 100 highest saddles whose O–O is over 1.7 Å, by up to 49, but on average level with it at 292 shorter ones. So a barrier with a long O–O is probably too high, and its choice between two mechanisms with unlike O–O lengths is unreliable. The products' complex is the lowest oxidised form that was found, which may lie further steps beyond the last saddle. In our own tests, three new searches in place of the one, with an earlier and less thorough way of following them up, moved 102 barriers by 4 kJ/mol (6%) on average, 13 of them by over 10, and by at most 26. Converging and vibrating the structures again in a triple-zeta basis on every atom moved 21 smaller cases' barriers by 1.2 kJ/mol (1.4%) on average, and by at most 4. The forces leave out the grid's response. Adding it, on a finer grid, moved 34 structures' free energies by 0.3 kJ/mol on average (0.4% of a typical barrier), and by at most 3.", "separate_reactants": {"about": "The zero of every level is the cluster alone at 1 mol/L, and the etchant together with its waters at 1 mol/L, each in the continuum. The etchant's waters are arranged as in a further search, for forms with fewer hydrogen bonds, whose softer vibrations lower the free energy. ", "cluster": {"centre": "Si2", "centre's_charge": 1.28, "centre's_neighbours": [{"atoms": "Si2–Ge4", "group": "GeH₃, which leaves", "length_ang": 2.392, "bond_order": 0.92, "charge": 0.14}, {"atoms": "Si2–O1", "group": "OH", "length_ang": 1.658, "bond_order": 0.75, "charge": -0.91, "hydrogen_bonds_accepted": 0, "angle_from_the_leaving_atom": 110}, {"atoms": "Si2–O3", "group": "OH", "length_ang": 1.658, "bond_order": 0.75, "charge": -0.91, "hydrogen_bonds_accepted": 0, "angle_from_the_leaving_atom": 111}, {"atoms": "Si2–H6", "group": "H", "length_ang": 1.477, "bond_order": 0.89, "charge": -0.18, "angle_from_the_leaving_atom": 115}], "highest_filled_eV": -9.667, "lowest_empty_eV": 0.887}, "etchant_with_its_waters": {"molecules": "HO₂⁻ + 3 H₂O", "highest_filled_eV": -8.871, "imaginary_modes_counted_as_real_per_cm": ["54i"]}}, "mechanism": "oxidation in several steps", "lowest_path_found": [{"point": "the reactants' complex", "molecules": "GeSiH₅O₂⁻ + H₂O₂ + 3 H₂O", "free_energy_at_25_C_kJ_per_mol": {"ωB97M-V": 0.1, "PBE0-D3(BJ)": -4.9, "r²SCAN-D4": -7.9, "LC-ωPBE-D3(BJ)": 3.6, "ωB97M-V in C-PCM": -7.0}, "energy_without_thermal_terms_by_ωB97M-V_kJ_per_mol": -76.7, "centre": "Si2", "centre's_charge": 1.27, "centre's_neighbours": [{"atoms": "Si2–Ge4", "group": "GeH₃, which leaves", "length_ang": 2.408, "bond_order": 0.87, "charge": 0.09}, {"atoms": "Si2–O1", "group": "OH", "length_ang": 1.671, "bond_order": 0.72, "charge": -0.94, "hydrogen_bonds_accepted": 0, "angle_from_the_leaving_atom": 108}, {"atoms": "Si2–O3", "group": "O", "length_ang": 1.608, "bond_order": 0.91, "charge": -1.03, "hydrogen_bonds_accepted": 3, "angle_from_the_leaving_atom": 111}, {"atoms": "Si2–H11", "group": "H", "length_ang": 1.492, "bond_order": 0.85, "charge": -0.21, "angle_from_the_leaving_atom": 109}]}, {"point": "saddle 1", "what": "Between the two ends of its descents, Si2–O5 forms.", "unstable_mode_per_cm": "111i", "that_mode_mostly_changes": ["Si2–O5"], "free_energy_at_25_C_kJ_per_mol": {"ωB97M-V": 29.7, "PBE0-D3(BJ)": 33.5, "r²SCAN-D4": 24.1, "LC-ωPBE-D3(BJ)": 39.7, "ωB97M-V in C-PCM": 22.4}, "energy_without_thermal_terms_by_ωB97M-V_kJ_per_mol": -53.4, "centre": "Si2", "centre's_charge": 1.26, "centre's_neighbours": [{"atoms": "Si2–Ge4", "group": "GeH₃, which leaves", "length_ang": 2.395, "bond_order": 0.88, "charge": 0.12}, {"atoms": "Si2–O1", "group": "OH", "length_ang": 1.67, "bond_order": 0.74, "charge": -0.92, "hydrogen_bonds_accepted": 0, "angle_from_the_leaving_atom": 116}, {"atoms": "Si2–O3", "group": "OH", "length_ang": 1.66, "bond_order": 0.75, "charge": -0.92, "hydrogen_bonds_accepted": 0, "angle_from_the_leaving_atom": 116}, {"atoms": "Si2–O5", "group": "O(O)", "length_ang": 2.346, "bond_order": 0.18, "charge": -0.53, "hydrogen_bonds_accepted": 2, "angle_from_the_leaving_atom": 79}, {"atoms": "Si2–H11", "group": "H", "length_ang": 1.502, "bond_order": 0.82, "charge": -0.25, "angle_from_the_leaving_atom": 104}]}, {"point": "intermediate 1", "what": "an adduct", "molecules": "GeSiH₇O₄⁻ + 3 H₂O", "free_energy_at_25_C_kJ_per_mol": {"ωB97M-V": 10.3, "PBE0-D3(BJ)": 11.8, "r²SCAN-D4": 1.3, "LC-ωPBE-D3(BJ)": 23.6, "ωB97M-V in C-PCM": -2.4}, "energy_without_thermal_terms_by_ωB97M-V_kJ_per_mol": -71.5, "centre": "Si2", "centre's_charge": 1.31, "centre's_neighbours": [{"atoms": "Si2–Ge4", "group": "GeH₃, which leaves", "length_ang": 2.454, "bond_order": 0.79, "charge": 0.08}, {"atoms": "Si2–O1", "group": "OH", "length_ang": 1.692, "bond_order": 0.7, "charge": -0.93, "hydrogen_bonds_accepted": 0, "angle_from_the_leaving_atom": 125}, {"atoms": "Si2–O3", "group": "OH", "length_ang": 1.71, "bond_order": 0.65, "charge": -0.89, "hydrogen_bonds_accepted": 1, "angle_from_the_leaving_atom": 118}, {"atoms": "Si2–O5", "group": "O(O)", "length_ang": 1.827, "bond_order": 0.48, "charge": -0.55, "hydrogen_bonds_accepted": 1, "angle_from_the_leaving_atom": 81}, {"atoms": "Si2–H11", "group": "H", "length_ang": 1.531, "bond_order": 0.75, "charge": -0.3, "angle_from_the_leaving_atom": 92}], "imaginary_modes_counted_as_real_per_cm": ["15i"]}, {"point": "saddle 2", "what": "Between the two ends of its descents, Ge4–O6 forms, Si2–Ge4 breaks, O5–O6 breaks and H10 moves from O1 to O5.", "unstable_mode_per_cm": "402i", "that_mode_mostly_changes": ["O5–O6", "Ge4–O6"], "free_energy_at_25_C_kJ_per_mol": {"ωB97M-V": 28.1, "PBE0-D3(BJ)": 20.9, "r²SCAN-D4": -10.3, "LC-ωPBE-D3(BJ)": 56.4, "ωB97M-V in C-PCM": 17.6}, "energy_without_thermal_terms_by_ωB97M-V_kJ_per_mol": -49.4, "centre": "Si2", "centre's_charge": 1.42, "centre's_neighbours": [{"atoms": "Si2–Ge4", "group": "GeH₃, which leaves", "length_ang": 2.607, "bond_order": 0.57, "charge": 0.02}, {"atoms": "Si2–O1", "group": "OH", "length_ang": 1.717, "bond_order": 0.6, "charge": -0.91, "hydrogen_bonds_accepted": 1, "angle_from_the_leaving_atom": 169}, {"atoms": "Si2–O3", "group": "OH", "length_ang": 1.685, "bond_order": 0.69, "charge": -0.92, "hydrogen_bonds_accepted": 0, "angle_from_the_leaving_atom": 93}, {"atoms": "Si2–O6", "group": "O(O)", "length_ang": 1.718, "bond_order": 0.64, "charge": -0.57, "hydrogen_bonds_accepted": 1, "angle_from_the_leaving_atom": 72}, {"atoms": "Si2–H11", "group": "H", "length_ang": 1.49, "bond_order": 0.8, "charge": -0.25, "angle_from_the_leaving_atom": 88}], "other_changing_bonds": [{"atoms": "Ge4–O6", "length_ang": 2.634, "bond_order": 0.14}, {"atoms": "O5–O6", "length_ang": 1.616, "bond_order": 0.83}]}, {"point": "the products' complex", "molecules": "GeSiH₅O₃⁻ + 4 H₂O", "free_energy_at_25_C_kJ_per_mol": {"ωB97M-V": -471.5, "PBE0-D3(BJ)": -455.0, "r²SCAN-D4": -466.2, "LC-ωPBE-D3(BJ)": -463.6, "ωB97M-V in C-PCM": -471.5}, "energy_without_thermal_terms_by_ωB97M-V_kJ_per_mol": -542.9, "centre": "Si2", "centre's_charge": 1.61, "centre's_neighbours": [{"atoms": "Si2–Ge4", "group": "GeH₃(O), which leaves", "length_ang": 3.166, "bond_order": 0, "charge": 0.82}, {"atoms": "Si2–O1", "group": "O", "length_ang": 1.602, "bond_order": 0.9, "charge": -1.04, "hydrogen_bonds_accepted": 3}, {"atoms": "Si2–O3", "group": "OH", "length_ang": 1.662, "bond_order": 0.73, "charge": -0.95, "hydrogen_bonds_accepted": 0}, {"atoms": "Si2–O5", "group": "O(Ge)", "length_ang": 1.654, "bond_order": 0.73, "charge": -0.99, "hydrogen_bonds_accepted": 0}, {"atoms": "Si2–H11", "group": "H", "length_ang": 1.482, "bond_order": 0.83, "charge": -0.24}], "imaginary_modes_counted_as_real_per_cm": ["18i"]}], "barrier": {"at_25_C_kJ_per_mol": {"ωB97M-V": 29.7, "PBE0-D3(BJ)": 38.4, "r²SCAN-D4": 32.1, "LC-ωPBE-D3(BJ)": 56.4, "ωB97M-V in C-PCM": 29.3}, "range_over_the_methods_kJ_per_mol": 27.1, "that_range_as_percent_of_ωB97M-V's_barrier": 91, "by_ωB97M-V_it_runs": "from the separate reactants to saddle 1", "its_parts_by_ωB97M-V_kJ_per_mol": {"energy_in_a_vacuum": -145.0, "the_continuum": 91.6, "zero_point_energy": 19.1, "thermal_enthalpy": -7.3, "minus_T_times_entropy": 71.3}, "the_same_rise_by_the_structures'_B3LYP-D4_kJ_per_mol": 41.3}, "rates": [{"celsius": 25, "barrier_by_ωB97M-V_kJ_per_mol": 29.7, "log10_of_the_rate_per_second_with_1_mol_per_L_of_etchant": {"ωB97M-V": 7.6, "PBE0-D3(BJ)": 6.1, "r²SCAN-D4": 7.2, "LC-ωPBE-D3(BJ)": 2.9, "ωB97M-V in C-PCM": 7.7}, "log10_of_the_dilute_rate_constant_from_the_separate_reactants_by_ωB97M-V_L_per_mol_s": 7.6}, {"celsius": 80, "barrier_by_ωB97M-V_kJ_per_mol": 42.1, "log10_of_the_rate_per_second_with_1_mol_per_L_of_etchant": {"ωB97M-V": 6.6, "PBE0-D3(BJ)": 6.1, "r²SCAN-D4": 7.5, "LC-ωPBE-D3(BJ)": 2.8, "ωB97M-V in C-PCM": 7.7}}], "another_path": {"mechanism": "oxidation in several steps", "points": ["the reactants' complex", {"point": "saddle 3", "what": "Between the two ends of its descents, Si2–O7 forms and H18 moves from O7 to O6.", "unstable_mode_per_cm": "626i", "that_mode_mostly_changes": ["O7–H18", "O6–H18"], "free_energy_at_25_C_kJ_per_mol": {"ωB97M-V": 44.8, "PBE0-D3(BJ)": 42.2, "r²SCAN-D4": 33.6, "LC-ωPBE-D3(BJ)": 49.3, "ωB97M-V in C-PCM": 35.9}, "energy_without_thermal_terms_by_ωB97M-V_kJ_per_mol": -18.1, "centre": "Si2", "centre's_charge": 1.29, "centre's_neighbours": [{"atoms": "Si2–Ge4", "group": "GeH₃, which leaves", "length_ang": 2.389, "bond_order": 0.9, "charge": 0.13}, {"atoms": "Si2–O1", "group": "OH", "length_ang": 1.681, "bond_order": 0.68, "charge": -0.93, "hydrogen_bonds_accepted": 0, "angle_from_the_leaving_atom": 108}, {"atoms": "Si2–O3", "group": "OH", "length_ang": 1.643, "bond_order": 0.78, "charge": -0.94, "hydrogen_bonds_accepted": 0, "angle_from_the_leaving_atom": 114}, {"atoms": "Si2–O7", "group": "OH", "length_ang": 2.784, "bond_order": 0.09, "charge": -0.85, "hydrogen_bonds_accepted": 2, "angle_from_the_leaving_atom": 74}, {"atoms": "Si2–H11", "group": "H", "length_ang": 1.483, "bond_order": 0.85, "charge": -0.22, "angle_from_the_leaving_atom": 114}], "other_changing_bonds": [{"atoms": "O6–H18", "length_ang": 1.187, "bond_order": 0.45}, {"atoms": "O7–H18", "length_ang": 1.236, "bond_order": 0.42}]}, {"point": "intermediate 2", "what": "an adduct", "molecules": "GeSiH₇O₃⁻ + H₂O₂ + 2 H₂O", "free_energy_at_25_C_kJ_per_mol": {"ωB97M-V": 26.9, "PBE0-D3(BJ)": 27.7, "r²SCAN-D4": 22.1, "LC-ωPBE-D3(BJ)": 35.4, "ωB97M-V in C-PCM": 15.4}, "energy_without_thermal_terms_by_ωB97M-V_kJ_per_mol": -57.3, "centre": "Si2", "centre's_charge": 1.31, "centre's_neighbours": [{"atoms": "Si2–Ge4", "group": "GeH₃, which leaves", "length_ang": 2.435, "bond_order": 0.82, "charge": 0.05}, {"atoms": "Si2–O1", "group": "OH", "length_ang": 1.705, "bond_order": 0.68, "charge": -0.93, "hydrogen_bonds_accepted": 0, "angle_from_the_leaving_atom": 119}, {"atoms": "Si2–O3", "group": "OH", "length_ang": 1.689, "bond_order": 0.7, "charge": -0.94, "hydrogen_bonds_accepted": 0, "angle_from_the_leaving_atom": 120}, {"atoms": "Si2–O7", "group": "OH", "length_ang": 1.859, "bond_order": 0.45, "charge": -0.85, "hydrogen_bonds_accepted": 2, "angle_from_the_leaving_atom": 91}, {"atoms": "Si2–H11", "group": "H", "length_ang": 1.538, "bond_order": 0.75, "charge": -0.3, "angle_from_the_leaving_atom": 90}]}, {"point": "saddle 4", "what": "Between the two ends of its descents, Si2–Ge4 breaks.", "unstable_mode_per_cm": "71i", "that_mode_mostly_changes": ["Si2–Ge4"], "free_energy_at_25_C_kJ_per_mol": {"ωB97M-V": 16.5, "PBE0-D3(BJ)": 21.6, "r²SCAN-D4": 16.3, "LC-ωPBE-D3(BJ)": 36.5, "ωB97M-V in C-PCM": 8.1}, "energy_without_thermal_terms_by_ωB97M-V_kJ_per_mol": -60.4, "note": "By ωB97M-V, with the thermal terms, it lies under a neighbouring minimum, and so is no barrier from that side.", "centre": "Si2", "centre's_charge": 1.5, "centre's_neighbours": [{"atoms": "Si2–Ge4", "group": "GeH₃, which leaves", "length_ang": 2.886, "bond_order": 0.44, "charge": -0.24}, {"atoms": "Si2–O1", "group": "OH", "length_ang": 1.679, "bond_order": 0.69, "charge": -0.89, "hydrogen_bonds_accepted": 1, "angle_from_the_leaving_atom": 87}, {"atoms": "Si2–O3", "group": "OH", "length_ang": 1.72, "bond_order": 0.6, "charge": -0.89, "hydrogen_bonds_accepted": 1, "angle_from_the_leaving_atom": 177}, {"atoms": "Si2–O9", "group": "OH", "length_ang": 1.677, "bond_order": 0.69, "charge": -0.86, "hydrogen_bonds_accepted": 1, "angle_from_the_leaving_atom": 86}, {"atoms": "Si2–H11", "group": "H", "length_ang": 1.475, "bond_order": 0.83, "charge": -0.21, "angle_from_the_leaving_atom": 82}], "other_imaginary_modes_counted_as_real_per_cm": ["18i"]}, {"point": "intermediate 3", "what": "an intermediate with the bond broken and a new group on the centre", "molecules": "SiH₄O₃ + H₂O₂ + GeH₃⁻ + 2 H₂O", "free_energy_at_25_C_kJ_per_mol": {"ωB97M-V": -25.1, "PBE0-D3(BJ)": -21.0, "r²SCAN-D4": -26.9, "LC-ωPBE-D3(BJ)": 0.6, "ωB97M-V in C-PCM": -39.5}, "energy_without_thermal_terms_by_ωB97M-V_kJ_per_mol": -101.4, "centre": "Si2", "centre's_charge": 1.67, "centre's_neighbours": [{"atoms": "Si2–Ge4", "group": "GeH₃, which leaves", "length_ang": 4.358, "bond_order": 0, "charge": -0.36}, {"atoms": "Si2–O1", "group": "OH", "length_ang": 1.636, "bond_order": 0.78, "charge": -0.94, "hydrogen_bonds_accepted": 0, "angle_from_the_leaving_atom": 72}, {"atoms": "Si2–O3", "group": "OH", "length_ang": 1.642, "bond_order": 0.76, "charge": -0.94, "hydrogen_bonds_accepted": 0, "angle_from_the_leaving_atom": 136}, {"atoms": "Si2–O7", "group": "OH", "length_ang": 1.651, "bond_order": 0.73, "charge": -0.9, "hydrogen_bonds_accepted": 1, "angle_from_the_leaving_atom": 41}, {"atoms": "Si2–H11", "group": "H", "length_ang": 1.471, "bond_order": 0.85, "charge": -0.22, "angle_from_the_leaving_atom": 113}], "imaginary_modes_counted_as_real_per_cm": ["17i"]}, {"point": "saddle 5", "what": "Between the two ends of its descents, Ge4–O6 forms, O5–O6 breaks and H17 moves from O7 to O5.", "unstable_mode_per_cm": "484i", "that_mode_mostly_changes": ["O5–O6", "Ge4–O6"], "free_energy_at_25_C_kJ_per_mol": {"ωB97M-V": 18.6, "PBE0-D3(BJ)": 20.1, "r²SCAN-D4": -9.5, "LC-ωPBE-D3(BJ)": 59.5, "ωB97M-V in C-PCM": 6.5}, "energy_without_thermal_terms_by_ωB97M-V_kJ_per_mol": -50.3, "centre": "Si2", "centre's_charge": 1.66, "centre's_neighbours": [{"atoms": "Si2–Ge4", "group": "GeH₃, which leaves", "length_ang": 4.675, "bond_order": 0, "charge": -0.36}, {"atoms": "Si2–O1", "group": "OH", "length_ang": 1.643, "bond_order": 0.77, "charge": -0.94, "hydrogen_bonds_accepted": 0, "angle_from_the_leaving_atom": 129}, {"atoms": "Si2–O3", "group": "OH", "length_ang": 1.643, "bond_order": 0.77, "charge": -0.94, "hydrogen_bonds_accepted": 0, "angle_from_the_leaving_atom": 60}, {"atoms": "Si2–O9", "group": "OH", "length_ang": 1.645, "bond_order": 0.76, "charge": -0.93, "hydrogen_bonds_accepted": 0, "angle_from_the_leaving_atom": 51}, {"atoms": "Si2–H11", "group": "H", "length_ang": 1.469, "bond_order": 0.87, "charge": -0.2, "angle_from_the_leaving_atom": 123}], "other_changing_bonds": [{"atoms": "Ge4–O6", "length_ang": 2.837, "bond_order": 0.14}, {"atoms": "O5–O6", "length_ang": 1.584, "bond_order": 0.88}]}, "the products' complex"], "barrier_at_25_C_kJ_per_mol": {"ωB97M-V": 44.8, "PBE0-D3(BJ)": 47.1, "r²SCAN-D4": 41.5, "LC-ωPBE-D3(BJ)": 59.5, "ωB97M-V in C-PCM": 46.0}}, "net_reaction": {"about": "That bond's reaction with the neutral reagent, between separate molecules in the continuum with no explicit water, each at 1 mol/L but for water, which is pure. The path's own products may differ from these, as by taking up water. Against eight measured equilibria, ωB97M-V's net reactions are 28 kJ/mol (109%) too favourable for the four in which HF replaces a borate's OH, and 6 (47%) off on average for the rest.", "smiles": "OO + O[SiH](O)[GeH3] >> O + O[SiH](O)[O][GeH3]", "free_energy_at_25_C_kJ_per_mol": {"ωB97M-V": -474.8, "PBE0-D3(BJ)": -453.6, "r²SCAN-D4": -466.1, "LC-ωPBE-D3(BJ)": -467.4, "CCSD(T)": -481.9, "ωB97M-V in C-PCM": -472.3}, "energy_without_thermal_terms_by_ωB97M-V_kJ_per_mol": -488.8}, "starts_in_the_search": 8405, "series": ["Si–GeH₃, with H or OH on the centre, in which what changes is the number of OH groups on the centre", "SiH(OH)₂–GeH₃ with each etchant"], "structures_ang": {"the separate cluster": ["O -0.442 -1.701 1.087", "Si 0.398 -0.875 -0.080", "O 1.960 -0.558 0.377", "Ge -0.744 1.148 -0.652", "H -0.823 -1.207 1.831", "H 0.532 -1.844 -1.187", "H 2.138 0.203 0.952", "H -0.826 2.081 0.575", "H -0.011 1.902 -1.780", "H -2.182 0.850 -1.123"], "the reactants' complex": ["O 1.889 1.249 -1.093", "Si 0.882 1.333 0.238", "O -0.647 1.028 -0.156", "Ge 1.680 -0.249 1.869", "O -0.837 -0.017 -2.545", "O 0.473 -0.622 -2.620", "O 0.074 -2.668 -0.939", "O -2.571 2.841 0.124", "O -1.636 -1.282 0.659", "H -0.815 0.436 -1.635", "H 1.095 2.712 0.768", "H -1.286 -0.374 0.405", "H 3.004 0.201 2.540", "H 1.972 -1.640 1.249", "H 0.677 -0.494 3.024", "H 0.371 -1.435 -2.041", "H -0.554 -2.227 -0.306", "H 0.889 -2.786 -0.427", "H -1.843 2.160 0.039", "H -2.987 2.653 0.977", "H 1.598 0.559 -1.732", "H -1.427 -1.378 1.600"], "saddle 1": ["O 2.148 0.327 1.571", "Si 1.404 -0.932 0.766", "O 1.487 -1.051 -0.888", "Ge -0.599 -1.783 1.767", "O -0.102 0.791 0.250", "O -0.211 1.712 1.373", "O -2.354 0.193 -0.958", "O 0.774 2.330 -1.705", "O -0.272 -0.024 -2.844", "H 1.555 1.097 1.682", "H 2.435 -1.979 1.076", "H 0.815 -0.643 -1.478", "H -0.357 -2.968 2.741", "H -1.371 -0.717 2.588", "H -1.598 -2.305 0.703", "H -0.807 1.246 1.988", "H -2.624 -0.671 -0.611", "H -1.549 0.443 -0.406", "H 0.494 1.774 -0.914", "H 1.742 2.312 -1.696", "H 0.095 0.873 -2.681", "H -1.107 -0.024 -2.324"], "intermediate 1": ["O 2.104 0.580 -2.254", "Si 1.743 0.191 -0.646", "O 1.160 -1.389 -0.354", "Ge 1.731 1.788 1.217", "O 0.035 0.817 -0.804", "O -0.709 0.419 -2.015", "O -3.022 -1.509 0.978", "O -1.911 0.975 1.062", "O -1.334 -2.093 -1.152", "H 1.322 0.847 -2.763", "H 3.204 -0.190 -0.388", "H 1.867 -2.043 -0.262", "H 0.813 1.398 2.412", "H 1.321 3.250 0.880", "H 3.152 1.908 1.845", "H -1.043 -0.487 -1.774", "H -2.790 -1.993 1.785", "H -2.635 -0.603 1.099", "H -1.465 1.189 1.895", "H -1.173 0.915 0.398", "H -0.426 -1.999 -0.775", "H -1.942 -1.969 -0.386"], "saddle 2": ["O 1.147 -1.847 0.277", "Si -0.489 -1.415 -0.016", "O -0.748 -1.084 1.616", "Ge -2.767 -0.376 -0.742", "O 1.310 -0.264 -1.867", "O -0.187 -0.268 -1.259", "O 2.386 1.677 -0.155", "O -0.245 2.467 -0.571", "O 2.473 -0.153 1.947", "H 1.677 -1.671 -0.522", "H -1.005 -2.740 -0.463", "H -1.632 -0.769 1.847", "H -3.214 -0.879 -2.151", "H -3.902 -0.911 0.203", "H -3.045 1.159 -0.788", "H -0.884 2.623 0.141", "H 1.505 2.110 -0.124", "H 1.722 0.441 -1.305", "H -0.375 1.525 -0.821", "H 2.426 1.115 0.654", "H 1.889 0.077 2.685", "H 1.960 -0.816 1.415"], "the products' complex": ["O -1.144 0.244 0.031", "Si -0.672 -0.062 -1.469", "O -0.219 -1.646 -1.681", "Ge 2.032 1.529 -1.040", "O 0.572 0.925 -1.931", "O 1.545 -2.450 0.295", "O 0.443 -0.591 1.956", "O -3.179 -1.081 1.099", "O -1.417 2.763 0.812", "H -1.309 1.814 0.504", "H -1.734 0.143 -2.484", "H 1.212 -1.814 0.980", "H 2.808 2.344 -2.084", "H 1.554 2.399 0.134", "H 2.827 0.306 -0.551", "H 2.427 -2.123 0.062", "H -0.191 -0.251 1.249", "H -0.122 -0.979 2.640", "H -2.411 -0.597 0.675", "H -2.918 -2.013 1.085", "H -0.529 3.140 0.737", "H 0.424 -2.000 -1.019"], "saddle 3": ["O 3.193 -1.460 0.444", "Si 1.707 -0.906 -0.115", "O 1.272 0.040 1.156", "Ge 2.064 0.299 -2.148", "O -0.525 2.055 1.087", "O -1.116 2.194 -0.238", "O -0.821 -0.097 -0.955", "O -2.531 0.772 2.379", "O -2.144 -1.423 0.842", "H 3.613 -2.165 -0.070", "H 0.876 -2.122 -0.284", "H 0.592 0.755 1.050", "H 1.596 1.768 -2.043", "H 3.563 0.342 -2.549", "H 1.313 -0.340 -3.339", "H -1.266 1.661 1.623", "H -1.032 -0.219 -1.890", "H -0.989 1.091 -0.657", "H -2.440 -0.081 1.875", "H -2.302 0.553 3.295", "H -1.658 -0.955 0.081", "H -2.964 -1.764 0.455"], "intermediate 2": ["O 1.028 -2.482 -0.408", "Si 1.547 -0.859 -0.355", "O 1.596 -0.003 1.101", "Ge 2.243 0.228 -2.420", "O -0.339 2.075 1.439", "O -0.828 2.191 0.085", "O -0.201 -0.274 -0.598", "O -2.415 0.892 2.631", "O -2.020 -1.311 1.106", "H 0.075 -2.592 -0.549", "H 2.987 -1.349 -0.130", "H 0.877 0.639 1.269", "H 3.287 1.349 -2.135", "H 3.013 -0.755 -3.354", "H 1.187 0.905 -3.346", "H -1.129 1.701 1.927", "H -0.529 -0.441 -1.494", "H -0.606 1.279 -0.282", "H -3.261 1.306 2.402", "H -2.376 0.060 2.088", "H -1.362 -0.951 0.448", "H -2.774 -1.607 0.575"], "saddle 4": ["O 1.065 0.367 -1.323", "Si 0.696 1.192 0.091", "O -0.389 2.309 -0.640", "Ge 2.413 -0.696 1.438", "O -3.078 1.032 0.307", "O -2.742 1.157 -1.094", "O -1.293 -1.147 -1.867", "O -0.732 -2.735 0.376", "O -0.523 0.608 1.085", "H 1.738 -0.323 -1.217", "H 1.693 2.145 0.611", "H 0.006 2.905 -1.293", "H 2.908 -0.250 2.877", "H 3.834 -0.991 0.796", "H 2.028 -2.199 1.797", "H -1.910 1.716 -1.066", "H -0.438 -0.669 -1.853", "H -1.937 -0.445 -1.628", "H -0.947 -2.161 -0.396", "H 0.115 -2.392 0.707", "H -0.299 -0.192 1.583", "H -2.207 0.770 0.709"], "intermediate 3": ["O 1.298 -1.688 0.845", "Si 1.872 -0.229 1.311", "O 1.209 0.342 2.700", "Ge 0.882 -0.021 -2.928", "O -0.898 1.953 1.966", "O -0.373 2.704 0.852", "O 1.567 0.921 0.166", "O -2.600 0.351 0.727", "O -1.115 -1.678 -0.408", "H 0.405 -1.739 0.417", "H 3.307 -0.425 1.567", "H 0.410 0.913 2.586", "H 0.319 0.886 -4.117", "H 1.710 -1.001 -3.880", "H -0.418 -0.976 -2.901", "H -1.571 1.345 1.530", "H 1.444 0.644 -0.798", "H 0.364 2.119 0.530", "H -2.102 -0.402 0.326", "H -3.248 -0.059 1.320", "H -0.883 -1.427 -1.329", "H -1.578 -2.528 -0.482"], "saddle 5": ["O 1.703 1.531 -1.746", "Si 1.358 -0.071 -1.868", "O 2.020 -0.923 -0.630", "Ge -1.372 -2.735 0.835", "O -1.904 1.605 0.418", "O -1.489 0.078 0.492", "O 0.657 2.605 0.525", "O 1.092 0.082 1.729", "O -0.265 -0.326 -1.964", "H 1.357 2.014 -0.952", "H 1.953 -0.548 -3.123", "H 1.762 -0.636 0.286", "H -0.025 -3.083 1.607", "H -2.257 -3.901 1.469", "H -1.012 -3.486 -0.521", "H -2.292 -0.412 0.785", "H -0.304 2.373 0.494", "H 0.702 3.548 0.743", "H 1.154 1.037 1.521", "H 0.152 -0.114 1.532", "H -0.781 -0.292 -1.126", "H -2.210 1.653 -0.506"]}, "run_times": ["search by a learned potential (OrbMol-v2) plus a model of solvation, 3 runs (11 to 22 atoms): 77 to 1,337 s each on 16 vCPUs (AMD EPYC).", "convergence of saddles, with the descents to their ends, by B3LYP-D4 in C-PCM water, in PySCF, 5 runs (22 atoms): 409 to 588 s each on 8 vCPUs (AMD EPYC, Intel Xeon).", "relaxation of the lowest candidates by B3LYP-D4 in C-PCM water, in PySCF, 5 runs (22 atoms): 282 to 341 s each on 8 vCPUs (AMD EPYC, Intel Xeon).", "vibrations by B3LYP-D4 in C-PCM water, in PySCF, 10 runs (22 atoms): 385 to 640 s each on 16 vCPUs (AMD EPYC, Intel Xeon).", "search by a learned potential (OrbMol-v2) plus a model of solvation, 3 runs (3 to 10 atoms): 10 to 215 s each on 4 vCPUs (AMD EPYC).", "relaxation of the lowest candidates by B3LYP-D4 in C-PCM water, in PySCF, 5 runs (3 to 12 atoms): 17 to 210 s each on 4 vCPUs (AMD EPYC).", "vibrations by B3LYP-D4 in C-PCM water, in PySCF, 5 runs (3 to 12 atoms): 7 to 218 s each on 4 vCPUs (AMD EPYC).", "def2-TZVPD single points in PySCF, in four functionals in SMD water, and in ωB97M-V also in C-PCM and a vacuum, 15 runs (3 to 22 atoms): 18 to 709 s each on 4 vCPUs (AMD EPYC, Intel Xeon)."]}